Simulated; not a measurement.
{"formula": "RbAgSe4", "space_group": "P2_12_12_1", "property": "point defect", "of": {"defect": "Br on Se's site", "site": ["Se", "4a", 0.1917, 0.8617, 0.1034]}, "method": {"name": "HSE06 supercell at one k-point, with the atoms held where r²SCAN+rVV10 left them after a search in PBEsol, and corrected for its size", "program": "VASP 6.6.1, with our DFT code for the band gap and the permittivities, and pydefect 0.10.1 for the correction"}, "notes": ["Charges from +1 to −1 were calculated, in a supercell of 48 atoms whose images lie 10.6 Å apart. There, at one mean-value k-point, away from Γ, VASP relaxed 13 defect structures with PBEsol, and then, with r²SCAN+rVV10, the best at each charge that the defect held. A relaxation stops, often at its first step in the second functional, once it is predicted to gain under 4 meV more in the first or 8 meV in the second, and that gain is counted. One that runs out of steps may have up to 50 meV left. The size correction (after Kumagai and Oba) uses a static permittivity of 8.6 to 9.8 by axis. Of three sites it is on the one that is lowest at a charge of +1, by 0.49 and 0.80 eV in PBEsol. Its other charges were started only there, and on another site its levels may differ. Of the four sites that Se has, only three were calculated.", "Only the nearest neighbours are listed, so longer bonds may be left out.", "The remaining notes are on the crystal's structure and ground state.", "r²SCAN+rVV10 puts Cu's and Ag's filled d levels too high, so such a compound's gap is typically 0.6 to 1.1 eV too narrow, and can close."], "caution": "Some of these results are doubtful; see the notes after them.", "structure": {"cell": {"a": 5.765, "b": 8.852, "c": 13.274}, "sites": [["Rb", "4a", 0.1654, 0.055, 0.3388], ["Ag", "4a", 0.0353, 0.1349, 0.0661], ["Se", "4a", 0.0873, 0.5799, 0.9227], ["Se", "4a", 0.1301, 0.6825, 0.6153], ["Se", "4a", 0.135, 0.3626, 0.8168], ["Se", "4a", 0.1917, 0.8617, 0.1034]], "relaxed_in": "r²SCAN+rVV10", "starting_structure": "a measured one from the Crystallography Open Database"}, "values": {"host_band_gap_eV": 1.95, "stable_charges": [1, 0, -1], "transition_levels": [{"charges": "+1/0", "above_valence_band_eV": 0.62, "below_conduction_band_eV": 1.33}, {"charges": "0/-1", "above_valence_band_eV": 0.98, "below_conduction_band_eV": 0.97}]}, "ground_state": {"method": "r²SCAN+rVV10", "program": "our DFT code", "energy_above_hull_meV_per_atom": 0, "magnetic_order": "none"}, "notes_on_the_results": {"notes": ["VASP then ran HSE06 on three of the defect's structures and on the perfect cell, with the atoms held. Those are the states that were stable in r²SCAN or might become so, and the hybrid hasn't tested any other charge. The valence-band top is the perfect cell's highest level, moved by r²SCAN's step from its k-point to the true top, and the gap of 1.9 eV is HSE06's by our DFT code.", "As the Fermi level rises through the gap, the defect's charge goes from +1 to 0, then −1. (+1/0) lies 0.62 eV above the valence-band top and 1.33 eV below the conduction-band bottom. (0/−1) lies 0.98 eV above the valence-band top and 0.97 eV below the conduction-band bottom.", "Counting from the valence-band top, the study from r²SCAN+rVV10's energies, in the same gap, has (+1/0) at 0.69 eV; (0/−1) at 0.97 eV.", "At a charge of +1, it has 1 Ag at 2.82 Å, 2 Se at 2.96 to 3.39 Å and 1 Rb at 3.44 Å, where Se had 2 Se at 2.36 to 3.54 Å, 1 Ag at 2.63 Å and 1 Rb at 3.49 Å. At a charge of 0, with one unpaired electron and 41% of the atoms' spin on one Se, it has 1 Ag at 2.82 Å, 2 Se at 3.17 to 3.26 Å and 1 Rb at 3.38 Å, where Se had 1 Se at 2.36 Å, 1 Ag at 2.63 Å and 1 Rb at 3.49 Å. At a charge of −1, it has 1 Ag at 2.79 Å, 2 Se at 3.25 to 3.34 Å and 2 Rb at 3.27 to 3.39 Å, where Se had 1 Se at 2.36 Å, 1 Ag at 2.63 Å and 1 Rb at 3.57 Å, and lies 0.4 Å off the site, and one Se atom has moved 0.9 Å away from the defect's site.", "At a charge of −1, HSE06 leaves a force of 0.7 eV/Å, net of any in the perfect cell, on an atom, so that state might gain up to some tenths of an eV by relaxing."], "on_the_method": {"known_error": "Twenty donors' levels were 0.13 eV from measured ones on average, but the eight deeper than 0.1 eV were 0.3 off and the worst 1.2."}}, "run_times": {"this_property": ["Our DFT code, r²SCAN single point (24 atoms, 16 k-points): 30 s on 4 vCPUs (AMD EPYC).", "Our DFT code, r²SCAN single point (24 atoms, 60 k-points): 22 s on 16 vCPUs (AMD EPYC).", "Our DFT code, r²SCAN single point with band energies, 2 runs (24 atoms, 16 k-points): 21 s (bands at 21 k-points) and 38 s (bands at 43 k-points) on 16 vCPUs (AMD EPYC).", "Our DFT code, r²SCAN single point with band energies, 2 runs (24 atoms): 36 s (16 k-points, bands at 6 k-points) and 49 s (32 k-points, bands at 4 k-points) on 4 vCPUs (AMD EPYC).", "Our DFT code, HSE06 single point with band energies (24 atoms, 16 k-points, bands at 3 k-points): 4.8 min on 32 vCPUs (AMD EPYC).", "Our DFT code, r²SCAN DFPT Γ-point phonons, permittivity and Born charges with their ground state (24 atoms, 36 k-points, further k-points of its own for the field's response): 6.9 min on 16 vCPUs (AMD EPYC).", "pydefect, finite-size charge corrections, 14 runs: 2 to 3 s each on 4 vCPUs, summing to 29 s.", "Its runs, timed or not, include those on the perfect crystal, and the semilocal search for the defect's structures."]}}